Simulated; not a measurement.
{"formula": "Fe3Rh4Sn", "space_group": "P4/mmm", "property": "orbital make-up of the electronic states", "method": {"name": "r²SCAN, with Löwdin's projections of the states", "program": "our DFT code", "known_error": "In our tests on 61 crystals, our DFT code and VASP agreed within 0.05 eV on a centre and 1 point on a share nine times in ten, but another choice of orbitals often changes a share by 10 to 60% of itself, and typically moves a centre by 0.1 eV, or by 0.3 for an early metal's d and 0.7 for a metal's p."}, "notes": ["Our DFT code projects the states on free atoms' orbitals, made orthogonal by Löwdin's method, and our own script averages over energy, so counts and shares are approximate.", "A shell's centre is the mean energy of the middle 80% of its filled states, over all its element's atoms, and its marks are the means around their 10% and 90% points. Its count includes its share of the bonds, so a formally empty shell has one too.", "Energies are from the Fermi level, and states are counted down to −12 eV, or −17 for Sn 5s and Sn 5p. A shell may have gaps between its marks, so its centre is a mean and needn't be a level. Weight in a distant band can pull a mark far out, and the centre too.", "Densities of states are of both spins, and are converged to about 5%, except beside narrow peaks and in dips. Those at the Fermi level are averaged over about 0.1 eV, so beside a steep edge they take in its tail.", "The rest of the states lies in shells that aren't named, such as most elements' outer s, or in no orbital, as between the atoms. Most metals' empty p shells aren't projected on, so their neighbours' counts and shares take in part of that weight.", "These states are calculated without spin–orbit coupling, which would split Sn 5p.", "The remaining notes are on the crystal's structure and ground state.", "r²SCAN puts the magnetic metals Cr, Fe and Co too low in energy beside many of their compounds, so one that has been made can seem unstable, most of all where that element is among its competing phases.", "r²SCAN can give a metal moments that are too large, or that the real one lacks, and can choose the wrong order."], "structure": {"cell": {"a": 4.113, "c": 6.656}, "sites": [["Fe", "1a", 0, 0, 0], ["Fe", "1b", 0, 0, 0.5], ["Fe", "1c", 0.5, 0.5, 0], ["Rh", "4i", 0, 0.5, 0.2381], ["Sn", "1d", 0.5, 0.5, 0.5]], "relaxed_in": "r²SCAN", "starting_structure": "a calculated one from the Alexandria database"}, "values": {"filled_shells": {"Fe 3d": {"electrons_per_atom": 6.4, "centre_eV": -3.96, "lower_mark_eV": -5.5, "upper_mark_eV": -1.4}, "Rh 4d": {"electrons_per_atom": 8.5, "centre_eV": -2.97, "lower_mark_eV": -5.3, "upper_mark_eV": -1.1}, "Sn 5s": {"electrons_per_atom": 1.3, "centre_eV": -8.88, "lower_mark_eV": -10.3, "upper_mark_eV": -3.4}, "Sn 5p": {"electrons_per_atom": 2.9, "centre_eV": -4.5, "lower_mark_eV": -6.6, "upper_mark_eV": -1.3}}, "states_at_the_fermi_level_per_eV_per_atom": 0.35, "mean_states_per_eV_per_atom_in_ranges_from_the_fermi_level": {"−1.5 to 0 eV": 0.76, "−0.3 to 0 eV": 0.32, "0 to 0.3 eV": 0.46, "0 to 1.5 eV": 1.12}, "shares_at_the_fermi_level_percent": {"Fe 3d": 43, "Rh 4d": 40, "Sn 5p": 4, "the rest": 13}, "states_at_the_fermi_level_per_eV_per_atom_of_its_element": {"Fe 3d": 0.4, "Rh 4d": 0.28, "Sn 5s": 0.013, "Sn 5p": 0.12}}, "ground_state": {"method": "r²SCAN", "program": "our DFT code", "energy_above_hull_meV_per_atom": 34, "magnetic_order": "ferrimagnetic"}, "notes_on_the_results": {"notes": ["Within 1.5 eV of the Fermi level the density of states, per eV and atom and averaged over about 0.1 eV, is highest (1.63) at +0.60 eV. It stays above half of that from +0.38 to +1.48 eV. Within 1.5 eV of the Fermi level it is lowest (0.32) at −0.20 eV.", "The remaining notes are on the crystal's structure and ground state.", "The crystal's relaxation began in space group Pmma with 16 atoms in the primitive cell, and ended within 0.03 Å of the higher symmetry of space group P4/mmm."]}, "run_times": {"this_property": ["Our DFT code, r²SCAN single point with density of states (16 atoms, 270 k-points, 1,280-point k-mesh for the density of states, spin-polarised): 2.2 min on 16 vCPUs (Intel Xeon)."]}}